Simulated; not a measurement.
{"formula": "ScB2", "space_group": "P6/mmm", "property": "relaxed structure and ground state", "method": {"name": "AM05", "program": "VASP 6.6.1", "in_general": "The crystal is relaxed with density functional theory in VASP, a plane-wave PAW code, using AM05, a GGA functional, with spin. DFT starts from a learned potential's guess (PET-MAD or PET-OMat) where that lies near the starting structure, and from the starting structure too where the guess goes far. A few collinear magnetic orders are tried wherever a moment survives, and the relaxation keeps the starting symmetry unless such an order lowers it. All this is at 0 K, for perfectly ordered crystals, without zero-point energy, spin–orbit coupling, a Hubbard U or long-range dispersion forces. VASP gives the energies, forces and stresses, and our own optimiser moves the atoms and the cell, with the stress corrected for the finite cutoff."}, "structure": {"cell": {"a": 3.125, "c": 3.48}, "sites": [["Sc", "1a", 0, 0, 0], ["B", "2d", "1/3", "2/3", 0.5]], "relaxed_in": "AM05", "starting_structure": "a measured one from the Crystallography Open Database", "before_relaxation": {"space_group": "P6/mmm", "cell": {"a": 3.15, "c": 3.52}, "sites": [["Sc", "1a", 0, 0, 0], ["B", "2d", "1/3", "2/3", 0.5]]}}, "values": {"volume_Å3_per_atom": 9.81, "density_g_per_cm3": 3.76, "formation_energy_eV_per_atom": -0.88, "band_gap_eV": 0.0, "magnetic_order": "none"}, "measured": ["Measured at an unlisted temperature: a = 3.150 Å and c = 3.520 Å (Inorganic Materials (USSR) 3, 1304, 1967; COD 1510831). The relaxed volume is 2.7% smaller."], "notes_on_the_results": {"notes": ["Relaxed ScB₂: space group P6/mmm, 3 atoms in the primitive cell, 9.81 Å³ per atom, 3.76 g/cm³", "Neighbours: Sc has 12 B at 2.51 Å and 8 Sc (6 at 3.12 and 2 at 3.48 Å). B has 3 B at 1.80 Å and 6 Sc at 2.51 Å.", "Formation energy: −0.880 eV per atom, from hcp Sc (space group P6_3/mmc) and α-rhombohedral B (space group R-3m).", "Magnetism: no moments. No lower state came from starting with parallel spins.", "Band gap (AM05): none, so it is a metal. The density of states at the Fermi level, averaged over about 0.1 eV, is 0.32 per eV per atom."]}, "run_times": {"this_calculation": ["VASP, AM05 single point, 3 runs (3 atoms, light settings): from 7 s (900 k-points) to 14 s (900 k-points, spin-polarised) on 16 vCPUs, summing to 31 s.", "The learned potential PET-OMat, finite-difference Hessian to precondition DFT's relaxation, 2 runs (3 atoms): 8 to 10 s each on 4 vCPUs (AMD EPYC).", "VASP, AM05 relaxation, 2 runs (3 atoms): 31 s (900 k-points, 4 steps) and 38 s (4,335 k-points, 3 steps) on 16 vCPUs.", "VASP, AM05 single point with band energies (3 atoms, 1,859 k-points, bands at 288 k-points): 25 s on 16 vCPUs (AMD EPYC).", "Together these used 35 vCPU-minutes."]}}